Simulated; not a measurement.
{"series": "A metal's adatom takes a ligand from the terrace and desorbs (the metal and its face: Re on Re(0001); the atoms of that element that it already has: 0; its other ligands, which are O atoms: 0; the atoms of that element on the cell's terrace: 1)", "what_changes": "the element that it takes", "about": "These values are gathered from the members' own records, and the series may have further members that aren't given here. A pair of members is compared in the methods that have both. The methods disagree on it if two put it in opposite orders, each by more than any stated margin, and it's otherwise too close to tell if one is within that margin. Signs are counted likewise. A percentage is null where the mean size is within the margin. Agreement between methods doesn't show that they're right.", "quantities": [{"quantity": "the barrier to the ligand's uptake, from the lowest earlier minimum, in eV", "methods_and_checks": ["Plane-wave PAW DFT on slabs in the DFT code, with no zero-point terms. A learned potential proposed the structures, r²SCAN+rVV10 converged them, and any other method is a single point on those. This sort of step hasn't been checked against measurements. In a related check of 14 measured bonds of H, O, Cl and I atoms to metals, r²SCAN+rVV10 overbound by a mean 12% (28% in the four with a halogen), where RPBE erred by 5%. RPBE has no dispersion term, so can put a state that dispersion binds, as it does a large adsorbed molecule, far too high. The methods' agreement is therefore also counted without it. Each member's path starts from just one arrangement. So a difference of several tenths of an eV, or as much as a barrier itself, may only reflect the side from which the ligand comes, or a missed path."], "members": [{"member": "O", "note": "Its own record lists a doubt.", "r²SCAN+rVV10": 1.43, "rev-vdW-DF2": 1.31, "RPBE": 1.21}, {"member": "F", "note": "Its own record lists a doubt. The barrier counts from before a move of 1.8 Å to the path's start, whose own saddle wasn't located.", "r²SCAN+rVV10": 0.44, "rev-vdW-DF2": 0.3, "RPBE": 0.2}, {"member": "Cl", "note": "Its own record lists a doubt.", "r²SCAN+rVV10": 0.65, "rev-vdW-DF2": 0.61, "RPBE": 0.57}, {"member": "Br", "note": "Its own record lists a doubt. Its path ends 0.43 eV above the lowest adsorbed product found. ", "r²SCAN+rVV10": 0.52, "rev-vdW-DF2": 0.49, "RPBE": 0.44}], "agreement": {"margin": 0.03, "all methods but RPBE": {"on_each_member's_sign": {"agree": 4, "disagree": 0}, "on_each_pair's_order": {"agree": 6, "disagree": 0}}, "all methods": {"on_each_member's_sign": {"agree": 4, "disagree": 0}, "on_each_pair's_order": {"agree": 6, "disagree": 0}}, "rev-vdW-DF2 against r²SCAN+rVV10": {"on_each_member's_sign": {"agree": 4, "disagree": 0}, "on_each_pair's_order": {"agree": 6, "disagree": 0}, "mean_difference": -0.0825, "mean_absolute_difference_as_percent_of_the_mean_size": 10.9, "mean_absolute_difference_in_changes_between_members_as_percent_of_their_mean_size": 13.2}, "RPBE against r²SCAN+rVV10": {"on_each_member's_sign": {"agree": 4, "disagree": 0}, "on_each_pair's_order": {"agree": 6, "disagree": 0}, "mean_difference": -0.155, "mean_absolute_difference_as_percent_of_the_mean_size": 20.4, "mean_absolute_difference_in_changes_between_members_as_percent_of_their_mean_size": 20.0}}}, {"quantity": "the reaction energy of the ligand's uptake, to the lowest adsorbed product found, in eV", "methods_and_checks": ["Plane-wave PAW DFT on slabs in the DFT code, with no zero-point terms. A learned potential proposed the structures, r²SCAN+rVV10 converged them, and any other method is a single point on those. This sort of step hasn't been checked against measurements. In a related check of 14 measured bonds of H, O, Cl and I atoms to metals, r²SCAN+rVV10 overbound by a mean 12% (28% in the four with a halogen), where RPBE erred by 5%. RPBE has no dispersion term, so can put a state that dispersion binds, as it does a large adsorbed molecule, far too high. The methods' agreement is therefore also counted without it."], "members": [{"member": "O", "note": "Its own record lists a doubt.", "r²SCAN+rVV10": 0.99, "rev-vdW-DF2": 0.87}, {"member": "F", "note": "Its own record lists a doubt.", "r²SCAN+rVV10": -0.98, "rev-vdW-DF2": -1.04, "RPBE": -1.33}, {"member": "Cl", "note": "Its own record lists a doubt.", "r²SCAN+rVV10": -0.21, "rev-vdW-DF2": -0.24, "RPBE": -0.64}, {"member": "Br", "note": "Its own record lists a doubt.", "r²SCAN+rVV10": -0.05, "rev-vdW-DF2": -0.07, "RPBE": -0.45}]}, {"quantity": "the desorption energy of the lowest adsorbed product found, in eV", "methods_and_checks": ["Plane-wave PAW DFT on slabs in the DFT code, with no zero-point terms. A learned potential proposed the structures, r²SCAN+rVV10 converged them, and any other method is a single point on those. This sort of step hasn't been checked against measurements. In a related check of 14 measured bonds of H, O, Cl and I atoms to metals, r²SCAN+rVV10 overbound by a mean 12% (28% in the four with a halogen), where RPBE erred by 5%. RPBE has no dispersion term, so can put a state that dispersion binds, as it does a large adsorbed molecule, far too high. The methods' agreement is therefore also counted without it."], "members": [{"member": "O", "note": "Its own record lists a doubt.", "r²SCAN+rVV10": 6.32, "rev-vdW-DF2": 6.36, "RPBE": 5.34}, {"member": "F", "note": "Its own record lists a doubt.", "r²SCAN+rVV10": 7.14, "rev-vdW-DF2": 7.38, "RPBE": 6.44}, {"member": "Cl", "note": "Its own record lists a doubt.", "r²SCAN+rVV10": 6.84, "rev-vdW-DF2": 7.29, "RPBE": 6.14}, {"member": "Br", "note": "Its own record lists a doubt.", "r²SCAN+rVV10": 6.78, "rev-vdW-DF2": 7.26, "RPBE": 6.04}], "agreement": {"margin": 0.03, "all methods but RPBE": {"on_each_member's_sign": {"agree": 4, "disagree": 0}, "on_each_pair's_order": {"agree": 5, "disagree": 0, "too_close_to_tell": 1}}, "all methods": {"on_each_member's_sign": {"agree": 4, "disagree": 0}, "on_each_pair's_order": {"agree": 5, "disagree": 0, "too_close_to_tell": 1}}, "rev-vdW-DF2 against r²SCAN+rVV10": {"on_each_member's_sign": {"agree": 4, "disagree": 0}, "on_each_pair's_order": {"agree": 5, "disagree": 0, "too_close_to_tell": 1}, "mean_difference": 0.302, "mean_absolute_difference_as_percent_of_the_mean_size": 4.5, "mean_absolute_difference_in_changes_between_members_as_percent_of_their_mean_size": 60.7}, "RPBE against r²SCAN+rVV10": {"on_each_member's_sign": {"agree": 4, "disagree": 0}, "on_each_pair's_order": {"agree": 6, "disagree": 0}, "mean_difference": -0.78, "mean_absolute_difference_as_percent_of_the_mean_size": 11.5, "mean_absolute_difference_in_changes_between_members_as_percent_of_their_mean_size": 34.9}}}, {"quantity": "the reaction energy, to the product in the gas, in eV", "methods_and_checks": ["Plane-wave PAW DFT on slabs in the DFT code, with no zero-point terms. A learned potential proposed the structures, r²SCAN+rVV10 converged them, and any other method is a single point on those. This sort of step hasn't been checked against measurements. In a related check of 14 measured bonds of H, O, Cl and I atoms to metals, r²SCAN+rVV10 overbound by a mean 12% (28% in the four with a halogen), where RPBE erred by 5%. RPBE has no dispersion term, so can put a state that dispersion binds, as it does a large adsorbed molecule, far too high. The methods' agreement is therefore also counted without it."], "members": [{"member": "O", "note": "Its own record lists a doubt.", "r²SCAN+rVV10": 7.31, "rev-vdW-DF2": 7.23, "RPBE": 6.03}, {"member": "F", "note": "Its own record lists a doubt.", "r²SCAN+rVV10": 6.16, "rev-vdW-DF2": 6.33, "RPBE": 5.11}, {"member": "Cl", "note": "Its own record lists a doubt.", "r²SCAN+rVV10": 6.63, "rev-vdW-DF2": 7.04, "RPBE": 5.5}, {"member": "Br", "note": "Its own record lists a doubt.", "r²SCAN+rVV10": 6.73, "rev-vdW-DF2": 7.18, "RPBE": 5.59}], "agreement": {"margin": 0.03, "all methods but RPBE": {"on_each_member's_sign": {"agree": 4, "disagree": 0}, "on_each_pair's_order": {"agree": 6, "disagree": 0}}, "all methods": {"on_each_member's_sign": {"agree": 4, "disagree": 0}, "on_each_pair's_order": {"agree": 6, "disagree": 0}}, "rev-vdW-DF2 against r²SCAN+rVV10": {"on_each_member's_sign": {"agree": 4, "disagree": 0}, "on_each_pair's_order": {"agree": 6, "disagree": 0}, "mean_difference": 0.238, "mean_absolute_difference_as_percent_of_the_mean_size": 4.1, "mean_absolute_difference_in_changes_between_members_as_percent_of_their_mean_size": 51.5}, "RPBE against r²SCAN+rVV10": {"on_each_member's_sign": {"agree": 4, "disagree": 0}, "on_each_pair's_order": {"agree": 6, "disagree": 0}, "mean_difference": -1.15, "mean_absolute_difference_as_percent_of_the_mean_size": 17.1, "mean_absolute_difference_in_changes_between_members_as_percent_of_their_mean_size": 19.7}}}]}